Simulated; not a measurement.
{"formula": "La2Pd2Ge", "space_group": "C2/c", "property": "electric field gradients and quadrupole couplings", "method": {"name": "r²SCAN", "program": "our DFT code", "known_error": "In our tests on 74 crystals, 83 quadrupole couplings of various elements lay typically 10% from the measured ones, and within 25% four times in five, though small ones can be far off."}, "notes": ["The gradients are for atoms at rest. Vzz is the tensor's principal value of largest size. A coupling is the size of eQVzz/h, for the isotope's tabulated quadrupole moment Q (Stone, IAEA, INDC(NDS)-0833, 2021).", "The gradient at Pd is what is left of large parts that cancel. In our repeats of gradients over 0.3 × 10²¹ V/m² that passed our other checks, our DFT code's and VASP's sizes differed by over a quarter at 3 of 36 sites of Pd and 12 of 55 of Pt."], "caution": "Some of these results are doubtful; see the notes after them.", "structure": {"cell": {"a": 9.962, "b": 5.626, "c": 8.417, "beta": 106.32}, "sites": [["La", "8f", 0.1504, 0.1513, 0.1514], ["Pd", "8f", 0.129, 0.3724, 0.4954], ["Ge", "4e", 0, 0.6837, 0.25]], "relaxed_in": "r²SCAN", "starting_structure": "a calculated one from the Alexandria database"}, "values": {"sites": {"La": {"Vzz_1e21_V_per_m2": 8.03, "asymmetry": 0.67, "Vzz_axis": "at 59° to its shortest bond (to Pd)", "isotope": "139La", "quadrupole_coupling_size_MHz": 40.0, "highest_NQR_line_MHz": 8.17}, "Pd": {"Vzz_1e21_V_per_m2": 22.2, "asymmetry": 0.11, "isotope": "105Pd", "quadrupole_coupling_size_MHz": 355, "highest_NQR_line_MHz": 106}, "Ge": {"Vzz_1e21_V_per_m2": 4.64, "asymmetry": 0.14, "isotope": "73Ge", "quadrupole_coupling_size_MHz": 22.0, "highest_NQR_line_MHz": 3.66}}}, "ground_state": {"method": "r²SCAN", "program": "our DFT code", "energy_above_hull_meV_per_atom": 41, "magnetic_order": "none"}, "notes_on_the_results": {"notes": ["At Pd and Ge, a coarser mesh of k-points may change the gradient by up to a quarter, or by 0.04 × 10²¹ V/m² where it is small.", "The remaining notes are on the crystal's structure and ground state.", "Learned potentials relaxed some other structures of this formula and put them higher, and DFT didn't calculate them, so one may still be lower."]}, "run_times": {"this_property": ["Our DFT code, r²SCAN single point with electric field gradients, 2 runs (10 atoms): 28 s (1,008 k-points) and 40 s (1,800 k-points) on 16 vCPUs (AMD EPYC)."]}}